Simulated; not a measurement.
{"formula": "GaGeCl", "space_group": "Cmcm", "property": "refractive index and optical absorption", "method": {"name": "r²SCAN+rVV10 by independent particles, moved to HSE06's gap, without excitons, local fields, phonons or spin–orbit coupling", "program": "dft", "known_error": "In our tests on 54 crystals with direct gaps over 1.2 eV, it missed the refractive index measured below the gap by 3% on average, while Abbe numbers were about a quarter too high, and absorption near the edge was often only half the measured."}, "notes": ["Local fields would lower the index and the absorption most for light polarised perpendicular to its layers. In our tests on four layered semiconductors, that index less the one within the layers was 0.2 to 0.6 too high, so a large birefringence may be half the real one, and a small one many times too small or of the wrong sign.", "The onsets share the error of HSE06's gap. In our tests on 31 oxides and halides of Zn, Cd, Ga, In, Ge, Sn or Sb, HSE06's gap was nearly always narrower than the measured one, by 0.55 eV on average.", "Coordinates of k are in the reciprocal axes of the conventional cell."], "caution": "Some of these results are doubtful; see the notes after them.", "values": {"refractive_index_at_long_wavelengths": 2.84, "electronic_permittivity": 8.26, "refractive_index_at_589_nm": 3.08, "refractive_index_at_589_nm_by_polarisation": {"along a": 3.71, "along b": 2.69, "along c": 2.85}, "birefringence_at_long_wavelengths": 0.926, "birefringence_at_589_nm": 1.016, "abbe_number": null, "onset_of_direct_absorption_at_1_per_μm_eV": 1.07, "onset_above_band_gap_eV": 0.02, "onset_of_direct_absorption_at_10_per_μm_eV": 2.32, "direct_absorption_at_589_nm_per_μm": 6.9, "efficiency_of_an_ideal_solar_cell_0.5_μm_thick_by_direct_absorption_percent": 30.6}, "structure": {"cell": {"a": 4.261, "b": 17.844, "c": 3.805}, "sites": [["Ga", "4c", 0, 0.107, 0.25], ["Ge", "4c", 0, 0.542, 0.25], ["Cl", "4c", 0, 0.8106, 0.25]], "relaxed_in": "r²SCAN+rVV10", "starting_structure": "a guess, made by putting other elements into another crystal's structure, and relaxing or resizing it with learned potentials"}, "ground_state": {"method": "r²SCAN+rVV10", "program": "dft", "energy_above_hull_meV_per_atom": 16, "magnetic_order": "none"}, "notes_on_the_results": {"notes": ["Every transition is moved up by 0.43 eV, which makes the least direct gap 1.05 eV, as in HSE06. That is also its band gap.", "The transition across r²SCAN+rVV10's least direct gap, at the zone-boundary point k = (0, 1, 0), is allowed: its Kane energy 2|p|²/m is 3.72 eV, as a mean over polarisations (11 along a, 0.00 along b and 0.00 along c).", "Some polarisation reaches 1 per μm at 1.05 eV, and at 3.00 eV all of them do, a spread of 1.95 eV. By axis, it is first reached at 1.05 eV along a, 3.00 eV along b and 2.22 eV along c.", "Up to 8 eV, the mean ε₂, smoothed by 0.1 eV, has peaks of 8.2 at 3.6 eV and 10 at 5.5 eV.", "Light of 589 nm lies above the direct gap, so the index there is the real part of a complex one, which we haven't tested and which can change fast with the wavelength. The mean index rises by 0.2533 from 656 to 486 nm, for an Abbe number of 8.2, which doesn't count, since the crystal absorbs at or near those wavelengths.", "The mean indices, the absorption, its onsets and the efficiency are from n and k averaged over the three principal polarisations, whose permittivities are the eigenvalues of the complex tensor. The electronic permittivity is the mean of those eigenvalues in the static limit, and so needn't be the mean index squared. At 589 nm the three polarisations have indices of 2.69, 2.85 and 3.71, and coefficients 4πk/λ of 0.24, 0.34 and 20 per μm. Where the polarisations differ much, a real film or powder can be far from their mean, depending on its grains' size and orientation.", "Sunlight (AM1.5G) offers 45.6 mA/cm² above the band gap of 1.05 eV, of which a film 500 nm thick on a mirror, with no reflection at its front, absorbs 43.7. With only the radiative loss of a perfect absorber with that gap, a film's efficiency would be 30.6%.", "The remaining notes are on the crystal's structure and ground state.", "At its size, the gap in r²SCAN+rVV10 is typically 20 to 40% too narrow, by our tests, and can be under half the real one."]}, "run_times": {"this_property": ["HSE06 single point with band energies (6 atoms, 100 k-points, bands at 2 k-points): 8 s on 16 vCPUs (AMD EPYC).", "r²SCAN+rVV10 single point with independent-particle optics (6 atoms, 280 k-points, 140-point k-mesh for the optics, 62 bands, k·p interpolation between the k-points): 53 s on 4 vCPUs (Intel Xeon).", "r²SCAN+rVV10 single point with independent-particle optics (6 atoms, 280 k-points, 1 k-point for the optics, 10 empty bands): 27 s on 4 vCPUs (Intel Xeon).", "Together these used 7.5 vCPU-minutes."]}}